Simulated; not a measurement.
{"formula": "LaScAu", "space_group": "P4/nmm", "property": "Bader charges", "method": {"name": "r²SCAN, with Bader's analysis of the density", "program": "our DFT code", "known_error": "In our tests on over 100 crystals, our DFT code's and VASP's mean charges of an element differed by 0.01 e in the median, and by about 0.3 e at most, in perchlorates, where our DFT code's match a calculation with all the electrons."}, "notes": ["A Bader charge is not an oxidation state: in a salt it's usually smaller, and in an alloy it also counts how the atoms share the space.", "Our own script averages the atoms' charges, and gives any maximum of the density on a bond between two like atoms of a non-metal or metalloid to those atoms.", "Electrons between the atoms, as in an electride, count as an atom's unless the density has a maximum there.", "The values leave out spin–orbit coupling."], "structure": {"origin_choice": 2, "cell": {"a": 4.737, "c": 7.09}, "sites": [["La", "2c", 0.25, 0.25, 0.3784], ["Sc", "2a", 0.75, 0.25, 0], ["Au", "2c", 0.25, 0.25, 0.7938]], "relaxed_in": "r²SCAN", "starting_structure": "a calculated one from the Open Quantum Materials Database"}, "values": {"mean_charges_e": {"La": 1.16, "Sc": 1.49, "Au": -2.65}, "mean_basin_volumes_Å3": {"La": 27.6, "Sc": 12.6, "Au": 39.4}}, "ground_state": {"method": "r²SCAN", "program": "our DFT code", "energy_above_hull_meV_per_atom": 0, "magnetic_order": "none"}, "run_times": {"this_property": ["Our DFT code, r²SCAN single point with Bader charges (6 atoms, 576 k-points): 26 s on 4 vCPUs (AMD EPYC)."]}}